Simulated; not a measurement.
{"formula": "K2SbF5", "space_group": "P2_1/c", "property": "refractive index and optical absorption", "method": {"name": "r²SCAN by independent particles, moved to HSE06's gap, without excitons, local fields, phonons or spin–orbit coupling", "program": "dft", "known_error": "In our tests on 54 crystals with direct gaps over 1.2 eV, it missed the refractive index measured below the gap by 3% on average, while Abbe numbers were about a quarter too high, and absorption near the edge was often only half the measured."}, "notes": ["If p, d or f levels of Sb form a band edge, spin–orbit coupling mixes them, which can brighten a weak or forbidden transition, though not one that parity forbids, and can shrink the spread between polarisations.", "The onsets rest on HSE06's gap, which is too narrow in such halides, and leave out excitons, which lower a real edge and so take back part of that error. In our tests on five, that gap lay from 1.5 eV under the measured edge of absorption to 0.3 above it.", "Coordinates of k are in the reciprocal axes of the conventional cell.", "The remaining notes are on the crystal's structure and ground state.", "The gap of a halide in r²SCAN is typically 25 to 35% too narrow, by our tests."], "values": {"refractive_index_at_long_wavelengths": 1.54, "electronic_permittivity": 2.38, "refractive_index_at_589_nm": 1.56, "refractive_index_at_589_nm_by_polarisation": {"nearly perpendicular to the bc plane": 1.52, "at 6° from c": 1.58, "along b": 1.58}, "birefringence_at_long_wavelengths": 0.06, "birefringence_at_589_nm": 0.067, "abbe_number": 42, "onset_of_direct_absorption_at_1_per_μm_eV": 6.03, "onset_above_band_gap_eV": 0.07, "onset_of_direct_absorption_at_10_per_μm_eV": 6.08, "direct_absorption_at_589_nm_per_μm": 0, "efficiency_of_an_ideal_solar_cell_0.5_μm_thick_by_direct_absorption_percent": 0.0}, "structure": {"cell": {"a": 7.486, "b": 6.508, "c": 12.551, "beta": 115.46}, "sites": [["K", "4e", 0.0024, 0.2338, 0.3802], ["K", "4e", 0.3562, 0.7475, 0.9582], ["Sb", "4e", 0.3223, 0.2274, 0.2043], ["F", "4e", 0.0406, 0.204, 0.6141], ["F", "4e", 0.2069, 0.0205, 0.2823], ["F", "4e", 0.2429, 0.0091, 0.0725], ["F", "4e", 0.2765, 0.0522, 0.8137], ["F", "4e", 0.326, 0.0724, 0.5706]], "relaxed_in": "r²SCAN", "starting_structure": "a calculated one from the Materials Project"}, "ground_state": {"method": "r²SCAN", "program": "dft", "energy_above_hull_meV_per_atom": 0, "magnetic_order": "none"}, "notes_on_the_results": {"notes": ["Every transition is moved up by 0.80 eV, which makes the least direct gap 6.02 eV, as in HSE06. The band gap in HSE06 is 5.96 eV, and without phonons nothing is absorbed between the two.", "The transition across r²SCAN's least direct gap, at a point near k = (0.5, 0.18, −0.01), is weak: its Kane energy 2|p|²/m is 0.18 eV, as a mean over polarisations. The first transition at that point whose mean Kane energy is 1 eV or more lies 0.10 eV higher. But absorption is strong just above that gap, so the transition across the least direct gap doesn't describe the edge.", "Some polarisation reaches 1 per μm at 6.02 eV, and at 6.37 eV all of them do, a spread of 0.35 eV. The first polarisation lies along b and the last along c, 90° apart.", "Up to 13 eV, the mean ε₂, smoothed by 0.1 eV, has 5 peaks, of which the lowest in energy and the most prominent are 2.2 at 6.2 eV, 2.9 at 7.7 eV, 1.7 at 10.9 eV and 1.6 at 11.6 eV."]}, "run_times": {"this_property": ["HSE06 single point with band energies (32 atoms, 12 k-points, bands at 9 k-points): 44 s on 16 vCPUs (AMD EPYC).", "r²SCAN single point with independent-particle optics (32 atoms, 36 k-points, 18-point k-mesh for the optics, 247 bands, k·p interpolation between the k-points): 51 s on 16 vCPUs (AMD EPYC).", "r²SCAN single point with independent-particle optics (32 atoms, 36 k-points, 1 k-point for the optics, 67 empty bands): 25 s on 16 vCPUs (AMD EPYC).", "Together these used 32 vCPU-minutes."]}}